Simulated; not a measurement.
{"formula": "Sn5Se7", "space_group": "C2/m", "property": "surface energy and work function", "of": {"face": "(0 0 1)", "terminations": ["Se, with Sn at 0.93 Å beneath it as cut", "Se, with Sn at 0.37 Å beneath it as cut"]}, "method": {"name": "r²SCAN+rVV10 on a slab", "program": "dft", "known_error": "In our r²SCAN tests, work functions were 0.2 eV too low on average and up to 0.7 (37 faces of 16 crystals), and five elements' mean surface energies within 21% of measurement; compounds' are untested."}, "notes": ["The surface stress is rough: in our test on one face of a metal, it went from 0.8 to 1.9 N/m with the mesh and the thickness.", "The cut breaks 3.8 Sn–Se (2.96 Å) bonds per nm², for the two new faces together.", "The slab's two sides differ, so its energy and stress are their means, and any pair of numbers is in the order of the terminations.", "The slab is bare and stoichiometric. A learned potential (PET-OMat) chose its cut and starting positions, from which r²SCAN+rVV10 relaxed it, with its middle held. A reconstruction may have been missed, and no other thickness was tried.", "The values leave out spin–orbit coupling."], "caution": "Some of these results are doubtful; see the notes after them.", "values": {"mean_surface_energy_J_per_m2": 0.25, "work_function_eV": [4.87, 4.5], "mean_tensile_surface_stress_averaged_over_directions_N_per_m": 0.2, "outer_atoms_move_out_from_slab_middle_A": [{"Se": 0.03}, {"Se": 0.01}]}, "structure": {"cell": {"a": 13.222, "b": 4.012, "c": 12.471, "beta": 104.15}, "sites": [["Sn", "2a", 0, 0, 0], ["Sn", "4i", 0.1245, 0, 0.4388], ["Sn", "4i", 0.3349, 0, 0.1815], ["Se", "2d", 0, 0.5, 0.5], ["Se", "4i", 0.0131, 0, 0.7879], ["Se", "4i", 0.2697, 0, 0.6378], ["Se", "4i", 0.3523, 0, 0.9609]], "relaxed_in": "r²SCAN+rVV10", "starting_structure": "a calculated one from the Alexandria database", "slab": {"atoms": 12, "thickness_A": 12.1, "surface_cell": {"a": 4.01, "b": 6.91, "gamma": 106.9}}}, "ground_state": {"method": "r²SCAN+rVV10", "program": "dft", "energy_above_hull_meV_per_atom": 28, "magnetic_order": "none"}, "notes_on_the_results": {"notes": ["The atoms of so soft a crystal can stay where the learned potential left them, with forces under the limit, so the outer atoms' moves are unsure."]}, "run_times": {"this_property": ["The learned potential PET-OMat, first guess at the structure, which DFT may not use (12 atoms): 10 s on 4 vCPUs (Intel Xeon).", "The learned potential PET-OMat, screening and relaxations of candidate slabs, 3 runs (at most 112 atoms): from 52 s (1 face) to 5.9 min (14 faces) on 16 vCPUs (AMD EPYC), summing to 8.3 min.", "r²SCAN+rVV10 relaxation in a fixed cell, 4 runs (cell with vacuum): from 37 s (12 atoms, 81 k-points, 8 steps) to 2.1 min (72 atoms, 9 k-points, 7 steps) on 16 vCPUs (AMD EPYC), summing to 4.5 min.", "r²SCAN+rVV10 single point, 5 runs: from 32 s (12 atoms, 112 k-points, cell with vacuum) to 2.1 min (72 atoms, 25 k-points, cell with vacuum) on 16 vCPUs (AMD EPYC), summing to 6.2 min.", "r²SCAN+rVV10 single point (12 atoms, 672 k-points): 54 s on 16 vCPUs (AMD EPYC).", "r²SCAN+rVV10 single point (12 atoms, 770 k-points): 4 s on one H100 GPU.", "r²SCAN+rVV10 single point with band energies (72 atoms, 25 k-points, bands at 14 k-points, cell with vacuum): 3.1 min on 16 vCPUs (AMD EPYC).", "Together these used 6.2 vCPU-hours and 4 s of an H100.", "These runs were for 4 cuts of its faces together."]}}